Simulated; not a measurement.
{"formula": "La6FeIn2", "space_group": "P-62m", "property": "Bader charges", "method": {"name": "r²SCAN, with Bader's analysis of the density", "program": "our DFT code", "known_error": "In our tests on over 100 crystals, our DFT code's and VASP's mean charges of an element differed by 0.01 e in the median, and by about 0.3 e at most, in perchlorates, where our DFT code's match a calculation with all the electrons."}, "notes": ["Sites are numbered by element in the order of the structure's list, and are given only where an element's atoms differ by 0.05 e or more.", "A Bader charge is not an oxidation state: in a salt it's usually smaller, and in an alloy it also counts how the atoms share the space.", "Our own script averages the atoms' charges, and gives any maximum of the density on a bond between two like atoms of a non-metal or metalloid to those atoms.", "Electrons between the atoms, as in an electride, count as an atom's unless the density has a maximum there.", "The remaining notes are on the crystal's structure and ground state.", "r²SCAN puts the magnetic metals Cr, Fe and Co too low in energy beside many of their compounds, so one that has been made can seem unstable, most of all where that element is among its competing phases.", "r²SCAN can give a metal moments that are too large, or that the real one lacks, and can choose the wrong order."], "caution": "The crystal's structure or ground state is in some doubt; see the notes after the results.", "values": {"mean_charges_e": {"La": 0.87, "Fe": -1.63, "In": -1.8}, "charges_of_unlike_sites_e": {"La1": 1.1, "La2": 0.65}, "mean_basin_volumes_Å3": {"La": 29.2, "Fe": 30.5, "In": 41.2}}, "structure": {"cell": {"a": 8.437, "c": 4.669}, "sites": [["La", "3f", 0.4156, 0, 0], ["La", "3g", 0.774, 0, 0.5], ["Fe", "1a", 0, 0, 0], ["In", "2d", "1/3", "2/3", 0.5]], "relaxed_in": "r²SCAN", "starting_structure": "a calculated one from the Alexandria database"}, "ground_state": {"method": "r²SCAN", "program": "our DFT code", "energy_above_hull_meV_per_atom": 72, "magnetic_order": "antiferromagnetic"}, "notes_on_the_results": {"notes": ["The remaining notes are on the crystal's structure and ground state.", "The crystal's relaxation moved far from the starting structure.", "In its magnetic order, a distortion shifts atoms by up to 0.02 Å, which is averaged out in the structure that is given."]}, "run_times": {"this_property": ["Our DFT code, r²SCAN single point with Bader charges (18 atoms, 180 k-points, spin-polarised): 2.1 min on 16 vCPUs (Intel Xeon)."]}}